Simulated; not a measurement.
{"material": "amorphous Tm₀.₇Al₀.₃O₀.₉₁N₀.₃₉ on Si", "family": "amorphous insulators on silicon, germanium and other cubic channels", "design": {"channel": "Si", "host": "Tm", "guest": "Al", "share": 0.3, "nitrogen": 0.3}, "what": "one periodic stack of amorphous Tm₀.₇Al₀.₃O₀.₉₁N₀.₃₉ and Si(001), with two interfaces", "formula": "Al16Tm37N25O58Si88", "method": "A stack is periodic, with two abrupt interfaces on Si(001), and has no native oxide, interlayer, hydrogen or fixed charge. The insulator has just enough extra anions to take the electrons of the faces' cut bonds. The insulator was melted and quenched between the faces by the learned potential PET-MAD, with every mass set to 25 u, under restraints that keep the channel whole, its back bonds free of anions, the anions apart and the film unpolarised. Then r²SCAN relaxed it for up to about eight steps at one k-point, with the channel's inner planes held, and lined up the two sides by the potentials at their atoms. The insulator's edges are medians over 6 cells of the glass alone, which PET-MAD quenched and r²SCAN relaxed. They are from PBE0 with 1/ε∞ of exact exchange, in one snapshot of PET-MAD's zero-point and 300 K vibrations. The channel's edges are HSE06's at r²SCAN's lattice, with the valence edge raised as spin–orbit coupling raises r²SCAN's. The code is our DFT code, but for the channel's lattice and spin–orbit shift and the glass's ε∞, which are VASP's.", "check_against_measurements": {"summary": "This method failed its check, against internal photoemission from one group on 12 channels and photoemission from seven groups on silicon. Between channels, a change in the insulator's conduction edge over the channel's valence edge was 0.68 eV off (root mean square), where 0.5 was allowed and predicting no change gives 0.70. A change of insulator was 0.69 eV off for electrons, against 0.64, and 0.87 for holes, against 0.92. Without silica, both were about twice as far off as predicting no change. Against internal photoemission, the conduction edges of insulators other than silica lay 0.5 eV too low on silicon, on average, and 0.5 eV too high on germanium. Barriers for holes were 0.7 eV too high on average, and Al₂O₃'s and HfO₂'s on silicon 0.9 to 2.3 eV too high. Nine of the alloy channels weren't compared, SiGe among them. The channel's gap, which the barrier for electrons subtracts, is unchecked, as are the density, the permittivity and the bonds.", "properties": {}}, "known_limit": "Where our DFT code holds a lanthanide's 4f shell in the core, it uses pslibrary's PAW files with an added f projector. That projector was set by agreement with VASP, so a repeat in VASP isn't wholly independent.", "caveats": ["The potential feels no long-range field, and it sets where the ions near the interface end up, and so the interface's dipole. Melting eight pairs again in r²SCAN moved their mean barriers by up to 0.7 eV, and the standard errors leave that out.", "A stack has a gap if r²SCAN gives it over 0.3 eV at its one k-point. The others are averaged in, and the mean is unsound if they are the majority.", "The learned potential treated Tm as Lu. DFT has Tm with its 4f shell in the core, so the edges leave out any 4f levels.", "By our own rule, a cell is partly crystallised if its cations' strongest Bragg peak is over half a perfect crystal's. Glassy ones have 0.15 to 0.4 of it, and some lie between.", "The hybrid's gaps of these glasses can miss those of real films by about 2 eV either way. Silica's is 9.9 eV against a measured 8.9 (Afanas'ev and Stesmans, 2000)."], "this_stack": {"electron_barrier_ev": 1.191, "hole_barrier_ev": 1.893, "r2scan_gap_at_one_k_point_ev": 1.023}, "mean_of_all_stacks": {"electron_barrier_ev": 1.471, "hole_barrier_ev": 1.612, "percent_with_a_gap": 70.0}, "partly_crystallised": false, "strongest_bragg_peak_of_the_cations": 0.331, "mean_atom_of_the_channel_faces": {"bonds_to_insulator_anions": 2.0, "bonds_to_insulator_cations": 0.062, "bonds_along_the_face": 0.0, "share_with_under_four_bonds": 0.0}, "largest_force_left_ev_angstrom": 0.114, "quench_ps": 13.8, "structure_from_learned_potential": {"lattice_angstrom": [[10.88, 0.0, 0.0], [0.0, 10.88, 0.0], [0.0, 0.0, 31.108]], "sites_fractional": [["Si", 0.9998, 0.0015, 0.4358], ["Si", 0.2697, 0.2909, 0.4394], ["Si", 0.016, 0.5263, 0.4349], ["Si", 0.2093, 0.7332, 0.4434], ["Si", 0.5284, 0.0152, 0.4438], ["Si", 0.7186, 0.2394, 0.4329], ["Si", 0.4861, 0.4894, 0.4295], ["Si", 0.8075, 0.7907, 0.4471], ["Si", 0.1275, 0.3847, 0.3926], ["Si", 0.3729, 0.1231, 0.4012], ["Si", 0.1215, 0.8731, 0.3927], ["Si", 0.3691, 0.6405, 0.3967], ["Si", 0.6195, 0.3756, 0.3867], ["Si", 0.8768, 0.1345, 0.3947], ["Si", 0.6399, 0.8772, 0.4003], ["Si", 0.878, 0.6405, 0.394], ["Si", 0.0026, 0.2548, 0.3503], ["Si", 0.2518, 0.0019, 0.3525], ["Si", 0.0018, 0.7521, 0.3478], ["Si", 0.2544, 0.5086, 0.3499], ["Si", 0.4917, 0.242, 0.3496], ["Si", 0.7533, 0.0025, 0.3517], ["Si", 0.5061, 0.7571, 0.3535], ["Si", 0.7535, 0.5072, 0.35], ["Si", 0.125, 0.125, 0.306], ["Si", 0.375, 0.375, 0.306], ["Si", 0.125, 0.625, 0.306], ["Si", 0.375, 0.875, 0.306], ["Si", 0.625, 0.125, 0.306], ["Si", 0.875, 0.375, 0.306], ["Si", 0.625, 0.625, 0.306], ["Si", 0.875, 0.875, 0.306], ["Si", 0.0, 0.0, 0.2623], ["Si", 0.25, 0.25, 0.2623], ["Si", 0.0, 0.5, 0.2623], ["Si", 0.25, 0.75, 0.2623], ["Si", 0.5, 0.0, 0.2623], ["Si", 0.75, 0.25, 0.2623], ["Si", 0.5, 0.5, 0.2623], ["Si", 0.75, 0.75, 0.2623], ["Si", 0.125, 0.375, 0.2186], ["Si", 0.375, 0.125, 0.2186], ["Si", 0.125, 0.875, 0.2186], ["Si", 0.375, 0.625, 0.2186], ["Si", 0.625, 0.375, 0.2186], ["Si", 0.875, 0.125, 0.2186], ["Si", 0.625, 0.875, 0.2186], ["Si", 0.875, 0.625, 0.2186], ["Si", 0.0, 0.25, 0.1749], ["Si", 0.25, 0.0, 0.1749], ["Si", 0.0, 0.75, 0.1749], ["Si", 0.25, 0.5, 0.1749], ["Si", 0.5, 0.25, 0.1749], ["Si", 0.75, 0.0, 0.1749], ["Si", 0.5, 0.75, 0.1749], ["Si", 0.75, 0.5, 0.1749], ["Si", 0.125, 0.125, 0.1312], ["Si", 0.375, 0.375, 0.1312], ["Si", 0.125, 0.625, 0.1312], ["Si", 0.375, 0.875, 0.1312], ["Si", 0.625, 0.125, 0.1312], ["Si", 0.875, 0.375, 0.1312], ["Si", 0.625, 0.625, 0.1312], ["Si", 0.875, 0.875, 0.1312], ["Si", 0.0013, 0.9996, 0.0874], ["Si", 0.2432, 0.2504, 0.086], ["Si", 0.0022, 0.4954, 0.0852], ["Si", 0.2506, 0.7506, 0.0873], ["Si", 0.4996, 0.9965, 0.0846], ["Si", 0.7546, 0.2437, 0.087], ["Si", 0.5037, 0.4961, 0.0901], ["Si", 0.7505, 0.7474, 0.0852], ["Si", 0.1126, 0.3636, 0.0376], ["Si", 0.364, 0.12, 0.043], ["Si", 0.1277, 0.8773, 0.0434], ["Si", 0.3762, 0.6161, 0.0478], ["Si", 0.6271, 0.3707, 0.0466], ["Si", 0.873, 0.1153, 0.0412], ["Si", 0.6183, 0.8641, 0.0386], ["Si", 0.8806, 0.6197, 0.041], ["Si", 0.0043, 0.213, 0.99], ["Si", 0.2273, 0.0133, 0.9943], ["Si", 0.9944, 0.7646, 0.9994], ["Si", 0.269, 0.4771, 0.0042], ["Si", 0.4753, 0.2693, 0.0065], ["Si", 0.7678, 0.969, 0.9975], ["Si", 0.5143, 0.7029, 0.9979], ["Si", 0.7342, 0.5057, 0.0014], ["O", 0.6978, 0.0341, 0.7313], ["Tm", 0.9097, 0.0642, 0.7691], ["O", 0.9394, 0.1531, 0.5274], ["Tm", 0.6775, 0.5091, 0.7725], ["Tm", 0.6466, 0.8101, 0.5271], ["O", 0.4409, 0.7017, 0.9523], ["O", 0.7344, 0.9769, 0.5452], ["O", 0.0897, 0.3811, 0.7196], ["N", 0.5476, 0.3901, 0.8074], ["N", 0.2775, 0.9555, 0.9465], ["Tm", 0.6662, 0.0418, 0.8316], ["Tm", 0.1363, 0.9856, 0.6034], ["O", 0.5628, 0.5469, 0.4706], ["O", 0.2793, 0.48, 0.5468], ["Tm", 0.5012, 0.7815, 0.6157], ["Tm", 0.3109, 0.2895, 0.5512], ["Tm", 0.4902, 0.016, 0.7336], ["N", 0.9801, 0.917, 0.5638], ["Tm", 0.3892, 0.146, 0.6462], ["N", 0.2226, 0.1042, 0.868], ["O", 0.4837, 0.5301, 0.7338], ["O", 0.0597, 0.8002, 0.6506], ["O", 0.5981, 0.4383, 0.8982], ["O", 0.9472, 0.4563, 0.4753], ["Tm", 0.8949, 0.3969, 0.7022], ["Tm", 0.2531, 0.2762, 0.8306], ["Al", 0.5821, 0.3429, 0.579], ["N", 0.3217, 0.1619, 0.7759], ["O", 0.7763, 0.4367, 0.9569], ["O", 0.8694, 0.4628, 0.5585], ["Tm", 0.0042, 0.1649, 0.8786], ["Tm", 0.019, 0.7723, 0.5151], ["Tm", 0.7327, 0.1776, 0.6844], ["O", 0.6792, 0.3679, 0.6262], ["Tm", 0.2517, 0.5001, 0.7029], ["Tm", 0.8511, 0.8638, 0.9145], ["O", 0.8205, 0.8871, 0.774], ["Tm", 0.0787, 0.4685, 0.7851], ["O", 0.4856, 0.3245, 0.5238], ["O", 0.4633, 0.7397, 0.5477], ["O", 0.9029, 0.192, 0.7204], ["Al", 0.885, 0.0002, 0.524], ["O", 0.8435, 0.4357, 0.8627], ["O", 0.0489, 0.6874, 0.7295], ["Tm", 0.8379, 0.884, 0.6153], ["O", 0.4911, 0.9571, 0.8015], ["O", 0.0839, 0.9542, 0.7753], ["Tm", 0.2661, 0.9822, 0.8084], ["N", 0.1095, 0.6242, 0.4638], ["O", 0.2424, 0.5434, 0.9584], ["O", 0.0985, 0.3003, 0.5627], ["N", 0.3184, 0.6066, 0.8713], ["O", 0.0081, 0.9755, 0.8982], ["O", 0.8746, 0.8564, 0.9874], ["O", 0.0697, 0.6465, 0.5623], ["Al", 0.9529, 0.7122, 0.6831], ["O", 0.2119, 0.8419, 0.8682], ["Tm", 0.4049, 0.1343, 0.911], ["N", 0.6695, 0.2112, 0.5593], ["Al", 0.5451, 0.3234, 0.8602], ["Tm", 0.1088, 0.3215, 0.6309], ["O", 0.8194, 0.6529, 0.8059], ["Tm", 0.4104, 0.5015, 0.9191], ["N", 0.6182, 0.1374, 0.4578], ["Tm", 0.2522, 0.7326, 0.931], ["O", 0.3823, 0.3795, 0.9865], ["O", 0.6265, 0.6048, 0.9872], ["N", 0.7963, 0.6604, 0.8918], ["Al", 0.4854, 0.6689, 0.7], ["O", 0.9209, 0.2989, 0.6412], ["Al", 0.6468, 0.0635, 0.5843], ["N", 0.7943, 0.7104, 0.4948], ["O", 0.5286, 0.2059, 0.9626], ["N", 0.6946, 0.7671, 0.5936], ["O", 0.5008, 0.0056, 0.6012], ["O", 0.731, 0.3233, 0.4783], ["O", 0.8779, 0.5764, 0.6676], ["O", 0.2771, 0.8527, 0.5938], ["Al", 0.7238, 0.8704, 0.7274], ["N", 0.0587, 0.6382, 0.8293], ["O", 0.2241, 0.0825, 0.5465], ["Tm", 0.4507, 0.5487, 0.5265], ["Al", 0.4868, 0.7959, 0.7852], ["Tm", 0.3402, 0.9119, 0.5308], ["Al", 0.8863, 0.3237, 0.8208], ["Tm", 0.187, 0.68, 0.6166], ["N", 0.3089, 0.7625, 0.7858], ["N", 0.5728, 0.6769, 0.8135], ["O", 0.6893, 0.3776, 0.7151], ["N", 0.8451, 0.1577, 0.8292], ["O", 0.3194, 0.9899, 0.7031], ["N", 0.335, 0.3252, 0.6924], ["Tm", 0.9771, 0.7743, 0.7842], ["Tm", 0.5348, 0.4156, 0.6694], ["O", 0.939, 0.2296, 0.9423], ["N", 0.3241, 0.6918, 0.6794], ["N", 0.5829, 0.1642, 0.8776], ["N", 0.0582, 0.3167, 0.8295], ["O", 0.5311, 0.1803, 0.6966], ["Tm", 0.4444, 0.3064, 0.7518], ["Tm", 0.0798, 0.4809, 0.5291], ["O", 0.1231, 0.1214, 0.982], ["O", 0.4962, 0.9441, 0.49], ["O", 0.0954, 0.067, 0.4684], ["O", 0.2256, 0.8126, 0.4894], ["Al", 0.218, 0.7039, 0.8369], ["Al", 0.9072, 0.5927, 0.8515], ["Tm", 0.7093, 0.1997, 0.9331], ["O", 0.4416, 0.3052, 0.6077], ["O", 0.3856, 0.3223, 0.8833], ["Al", 0.1713, 0.9707, 0.8998], ["O", 0.8312, 0.8237, 0.6874], ["N", 0.738, 0.0132, 0.9469], ["O", 0.6168, 0.4986, 0.5579], ["Al", 0.1017, 0.1614, 0.5144], ["O", 0.0593, 0.7436, 0.9531], ["O", 0.2749, 0.4357, 0.7806], ["Al", 0.7465, 0.503, 0.9054], ["Tm", 0.4153, 0.5552, 0.8107], ["Tm", 0.2256, 0.8186, 0.7172], ["O", 0.3764, 0.3975, 0.4496], ["Tm", 0.8578, 0.2775, 0.5764], ["Al", 0.6129, 0.2346, 0.5054], ["Tm", 0.7342, 0.573, 0.6144], ["O", 0.1605, 0.5042, 0.643], ["O", 0.8737, 0.4241, 0.7751], ["O", 0.7277, 0.8815, 0.8596], ["N", 0.1874, 0.1422, 0.6457], ["Al", 0.7075, 0.7264, 0.8428], ["Tm", 0.7651, 0.5089, 0.5016], ["N", 0.9014, 0.9138, 0.4683], ["Tm", 0.1937, 0.1942, 0.7168], ["N", 0.5612, 0.6076, 0.651], ["O", 0.2071, 0.2744, 0.4885], ["O", 0.7502, 0.0574, 0.6293], ["N", 0.5587, 0.8107, 0.728]]}, "structure_after_r2scan": {"lattice_angstrom": [[10.88, 0.0, 0.0], [0.0, 10.88, 0.0], [0.0, 0.0, 31.108]], "sites_fractional": [["Si", 0.0014, 0.0005, 0.4346], ["Si", 0.2695, 0.2926, 0.4393], ["Si", 0.0165, 0.5247, 0.4342], ["Si", 0.2115, 0.7305, 0.4418], ["Si", 0.528, 0.0157, 0.4426], ["Si", 0.7188, 0.2387, 0.4313], ["Si", 0.488, 0.4886, 0.4287], ["Si", 0.8079, 0.7897, 0.446], ["Si", 0.1269, 0.3836, 0.3923], ["Si", 0.3716, 0.1236, 0.4013], ["Si", 0.1231, 0.8717, 0.3921], ["Si", 0.3709, 0.6391, 0.3959], ["Si", 0.6203, 0.375, 0.3858], ["Si", 0.8785, 0.1344, 0.3944], ["Si", 0.6393, 0.8762, 0.4], ["Si", 0.8781, 0.6396, 0.3937], ["Si", 0.0028, 0.2543, 0.3496], ["Si", 0.2518, 0.0024, 0.3518], ["Si", 0.002, 0.7514, 0.3474], ["Si", 0.2543, 0.5074, 0.3496], ["Si", 0.4911, 0.2415, 0.3493], ["Si", 0.7536, 0.0023, 0.3514], ["Si", 0.5063, 0.7565, 0.3526], ["Si", 0.7534, 0.5075, 0.3494], ["Si", 0.125, 0.125, 0.306], ["Si", 0.375, 0.375, 0.306], ["Si", 0.125, 0.625, 0.306], ["Si", 0.375, 0.875, 0.306], ["Si", 0.625, 0.125, 0.306], ["Si", 0.875, 0.375, 0.306], ["Si", 0.625, 0.625, 0.306], ["Si", 0.875, 0.875, 0.306], ["Si", 0.0, 0.0, 0.2623], ["Si", 0.25, 0.25, 0.2623], ["Si", 0.0, 0.5, 0.2623], ["Si", 0.25, 0.75, 0.2623], ["Si", 0.5, 0.0, 0.2623], ["Si", 0.75, 0.25, 0.2623], ["Si", 0.5, 0.5, 0.2623], ["Si", 0.75, 0.75, 0.2623], ["Si", 0.125, 0.375, 0.2186], ["Si", 0.375, 0.125, 0.2186], ["Si", 0.125, 0.875, 0.2186], ["Si", 0.375, 0.625, 0.2186], ["Si", 0.625, 0.375, 0.2186], ["Si", 0.875, 0.125, 0.2186], ["Si", 0.625, 0.875, 0.2186], ["Si", 0.875, 0.625, 0.2186], ["Si", 0.0, 0.25, 0.1749], ["Si", 0.25, 0.0, 0.1749], ["Si", 0.0, 0.75, 0.1749], ["Si", 0.25, 0.5, 0.1749], ["Si", 0.5, 0.25, 0.1749], ["Si", 0.75, 0.0, 0.1749], ["Si", 0.5, 0.75, 0.1749], ["Si", 0.75, 0.5, 0.1749], ["Si", 0.125, 0.125, 0.1312], ["Si", 0.375, 0.375, 0.1312], ["Si", 0.125, 0.625, 0.1312], ["Si", 0.375, 0.875, 0.1312], ["Si", 0.625, 0.125, 0.1312], ["Si", 0.875, 0.375, 0.1312], ["Si", 0.625, 0.625, 0.1312], ["Si", 0.875, 0.875, 0.1312], ["Si", 0.0021, 0.999, 0.0876], ["Si", 0.244, 0.25, 0.0863], ["Si", 0.002, 0.495, 0.0855], ["Si", 0.2517, 0.75, 0.0877], ["Si", 0.5004, 0.9961, 0.085], ["Si", 0.7554, 0.2438, 0.0875], ["Si", 0.5037, 0.4969, 0.0908], ["Si", 0.7507, 0.7476, 0.0854], ["Si", 0.1142, 0.3642, 0.0379], ["Si", 0.3659, 0.1205, 0.0434], ["Si", 0.1304, 0.8773, 0.0436], ["Si", 0.3774, 0.6166, 0.0482], ["Si", 0.6284, 0.3725, 0.0478], ["Si", 0.8737, 0.1157, 0.0417], ["Si", 0.6199, 0.8656, 0.0387], ["Si", 0.8805, 0.6198, 0.0414], ["Si", 0.0079, 0.2127, 0.9917], ["Si", 0.2299, 0.0142, 0.9948], ["Si", 0.9952, 0.7651, 0.0003], ["Si", 0.2707, 0.4776, 0.0048], ["Si", 0.4782, 0.2719, 0.0083], ["Si", 0.7701, 0.9697, 0.9976], ["Si", 0.5166, 0.7039, 0.9991], ["Si", 0.734, 0.5057, 0.0018], ["O", 0.7101, 0.0384, 0.7312], ["Tm", 0.914, 0.0677, 0.7694], ["O", 0.9415, 0.154, 0.5259], ["Tm", 0.6895, 0.5106, 0.7739], ["Tm", 0.6503, 0.8095, 0.5261], ["O", 0.4436, 0.7089, 0.9533], ["O", 0.739, 0.9761, 0.5446], ["O", 0.0989, 0.3877, 0.7198], ["N", 0.5591, 0.3903, 0.8085], ["N", 0.2827, 0.9567, 0.9474], ["Tm", 0.6756, 0.0439, 0.8356], ["Tm", 0.1416, 0.9829, 0.603], ["O", 0.5651, 0.5458, 0.4699], ["O", 0.2805, 0.4755, 0.5477], ["Tm", 0.5024, 0.7825, 0.6151], ["Tm", 0.313, 0.2841, 0.5519], ["Tm", 0.5018, 0.0229, 0.7359], ["N", 0.9861, 0.9179, 0.5609], ["Tm", 0.3961, 0.1462, 0.6483], ["N", 0.2341, 0.1071, 0.8694], ["O", 0.4882, 0.5318, 0.7335], ["O", 0.0539, 0.8041, 0.6452], ["O", 0.6068, 0.4463, 0.898], ["O", 0.9488, 0.4553, 0.4749], ["Tm", 0.9045, 0.4045, 0.7035], ["Tm", 0.2665, 0.2791, 0.8326], ["Al", 0.585, 0.3409, 0.5783], ["N", 0.3363, 0.1638, 0.7768], ["O", 0.7801, 0.4364, 0.9577], ["O", 0.8742, 0.4597, 0.5585], ["Tm", 0.0132, 0.1684, 0.8803], ["Tm", 0.0191, 0.7684, 0.5128], ["Tm", 0.7461, 0.1829, 0.6834], ["O", 0.6852, 0.3642, 0.6252], ["Tm", 0.2643, 0.5015, 0.7031], ["Tm", 0.8658, 0.8617, 0.9159], ["O", 0.8304, 0.8859, 0.7735], ["Tm", 0.0901, 0.4682, 0.786], ["O", 0.4862, 0.3224, 0.523], ["O", 0.4662, 0.7384, 0.5469], ["O", 0.9147, 0.1968, 0.7212], ["Al", 0.8877, 0.0012, 0.5221], ["O", 0.8552, 0.4362, 0.8639], ["O", 0.0581, 0.7066, 0.7282], ["Tm", 0.8461, 0.8847, 0.6136], ["O", 0.5029, 0.9583, 0.8033], ["O", 0.0955, 0.9627, 0.7759], ["Tm", 0.2784, 0.9852, 0.8102], ["N", 0.1119, 0.6223, 0.4614], ["O", 0.2463, 0.547, 0.9592], ["O", 0.0996, 0.2963, 0.5648], ["N", 0.3294, 0.6096, 0.8728], ["O", 0.0177, 0.978, 0.8972], ["O", 0.875, 0.8558, 0.9889], ["O", 0.073, 0.6446, 0.5604], ["Al", 0.958, 0.7217, 0.6827], ["O", 0.2211, 0.8447, 0.8688], ["Tm", 0.4136, 0.1379, 0.9143], ["N", 0.6729, 0.211, 0.5575], ["Al", 0.5549, 0.3266, 0.8623], ["Tm", 0.1157, 0.3223, 0.6337], ["O", 0.8335, 0.6535, 0.8068], ["Tm", 0.4206, 0.5063, 0.9219], ["N", 0.6185, 0.1373, 0.4558], ["Tm", 0.2554, 0.7363, 0.9326], ["O", 0.3836, 0.3796, 0.9869], ["O", 0.6254, 0.6026, 0.9857], ["N", 0.8084, 0.6611, 0.8922], ["Al", 0.4949, 0.6717, 0.6999], ["O", 0.9247, 0.3016, 0.6435], ["Al", 0.6543, 0.0646, 0.5838], ["N", 0.7984, 0.7078, 0.4934], ["O", 0.5373, 0.2103, 0.965], ["N", 0.6997, 0.7653, 0.5927], ["O", 0.5123, 0.0028, 0.6028], ["O", 0.7312, 0.3234, 0.4763], ["O", 0.887, 0.583, 0.668], ["O", 0.2834, 0.8504, 0.5935], ["Al", 0.7317, 0.8736, 0.7277], ["N", 0.0716, 0.6392, 0.8301], ["O", 0.2286, 0.0808, 0.5455], ["Tm", 0.4511, 0.5445, 0.5259], ["Al", 0.4991, 0.7982, 0.7859], ["Tm", 0.3424, 0.9067, 0.5293], ["Al", 0.896, 0.3248, 0.822], ["Tm", 0.1875, 0.6797, 0.615], ["N", 0.3209, 0.765, 0.787], ["N", 0.5879, 0.6789, 0.8125], ["O", 0.7008, 0.3834, 0.7149], ["N", 0.8523, 0.1607, 0.8304], ["O", 0.3292, 0.9974, 0.7057], ["N", 0.3387, 0.3209, 0.6923], ["Tm", 0.9898, 0.781, 0.7861], ["Tm", 0.545, 0.4162, 0.6693], ["O", 0.9436, 0.2328, 0.944], ["N", 0.334, 0.6984, 0.6784], ["N", 0.5917, 0.1684, 0.8804], ["N", 0.0686, 0.3141, 0.8291], ["O", 0.5429, 0.1846, 0.6968], ["Tm", 0.4536, 0.3116, 0.7522], ["Tm", 0.0803, 0.4742, 0.5294], ["O", 0.1251, 0.1207, 0.9813], ["O", 0.4979, 0.9451, 0.4889], ["O", 0.0974, 0.0649, 0.4674], ["O", 0.2291, 0.8098, 0.4873], ["Al", 0.2294, 0.7059, 0.8384], ["Al", 0.9202, 0.5933, 0.8525], ["Tm", 0.7195, 0.2035, 0.9362], ["O", 0.4462, 0.3024, 0.6074], ["O", 0.3961, 0.3256, 0.8857], ["Al", 0.1802, 0.9737, 0.9004], ["O", 0.8352, 0.8306, 0.6861], ["N", 0.7481, 0.014, 0.9465], ["O", 0.6189, 0.4962, 0.5577], ["Al", 0.1043, 0.1575, 0.5139], ["O", 0.0556, 0.7483, 0.9527], ["O", 0.2862, 0.4368, 0.7813], ["Al", 0.7571, 0.5051, 0.9061], ["Tm", 0.4273, 0.5576, 0.8126], ["Tm", 0.2391, 0.822, 0.7192], ["O", 0.3767, 0.3989, 0.4491], ["Tm", 0.8624, 0.2746, 0.578], ["Al", 0.6142, 0.2337, 0.504], ["Tm", 0.7413, 0.5734, 0.6139], ["O", 0.1709, 0.5065, 0.6434], ["O", 0.8833, 0.4251, 0.7764], ["O", 0.7453, 0.8815, 0.8599], ["N", 0.1929, 0.1392, 0.6464], ["Al", 0.7214, 0.7274, 0.8432], ["Tm", 0.7667, 0.5056, 0.5017], ["N", 0.9007, 0.9137, 0.4662], ["Tm", 0.2, 0.1897, 0.719], ["N", 0.5689, 0.6082, 0.6509], ["O", 0.2061, 0.2754, 0.4883], ["O", 0.7642, 0.065, 0.627], ["N", 0.5662, 0.8145, 0.7282]]}, "definitions": "The barrier for holes is the channel's valence edge less the insulator's, and that for electrons is the insulator's conduction edge less the channel's. By our own rule, the glass's valence edge passes over one filled level for every 20 anions, which in oxides usually puts it 0.2 to 0.7 eV under the highest, and with nitrogen can put it further. Its conduction edge passes over up to as many empty levels that are spread over fewer than ten atoms.", "run_times": ["r²SCAN and HSE06 on the channel's crystal in our DFT code (8 atoms): 26 s on 16 vCPUs (Intel Xeon).", "melt, quench and vibrations of the glass with PET-MAD, 6 runs (106 atoms): 1,789 to 2,173 s each on 4 vCPUs (AMD EPYC).", "r²SCAN relaxation of the glass in our DFT code, 6 runs (106 atoms): 152 to 330 s each on 16 vCPUs (AMD EPYC, Intel Xeon).", "levels of the glass in our DFT code, once with HSE06 and twice with dielectric-dependent PBE0, 6 runs (106 atoms): 190 to 588 s each on 16 vCPUs (AMD EPYC, Intel Xeon).", "melt and quench of the insulator on the channel with PET-MAD, 10 runs (224 atoms): 635 to 2,392 s each on 16 vCPUs (AMD EPYC, Intel Xeon).", "r²SCAN relaxation of the stack in our DFT code, 10 runs (224 atoms): 173 to 443 s each on 16 vCPUs (AMD EPYC, Intel Xeon)."]}